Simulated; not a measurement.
{"formula": "PbSn2Se3", "space_group": "P-3m1", "property": "relaxed structure and formation energy", "method": {"name": "r²SCAN+rVV10", "program": "dft"}, "notes": ["A learned potential took the relaxation's first steps, and DFT finished it. No distortion of lower symmetry was looked for, except any that an order of spins or orbitals brings, so the crystal may be unstable against one.", "The values with spin–orbit coupling rest on a further run, with no atom moved. All the others leave it out. In our tests on four compounds of Pb, formation energies lay 0.12 eV per atom below measured enthalpies on average without the coupling, and 0.03 below with it.", "The hull is built from a list of measured and predicted phases of these elements, in the same method. Most of those were relaxed by a learned potential and then loosely by DFT, which in a few left the potential's cell as it was.", "Without spin–orbit coupling, which lowers free atoms of Tl, Pb, Bi and Po, the cohesive energy is too high.", "A label such as Se1 counts that element's sites, in the structure's order.", "The formation energy is relative to fcc Pb, grey Sn and trigonal Se.", "Our list of phases has no other structure of this formula, so none was compared.", "The relaxed crystal is itself among the listed phases, one from the Materials Project.", "Its two gaps alone don't show whether spin–orbit coupling has inverted the bands."], "caution": "Some of these results are doubtful; see the notes after them.", "structure": {"cell": {"a": 4.268, "c": 10.456}, "sites": [["Pb", "1a", 0, 0, 0], ["Sn", "2d", "1/3", "2/3", 0.3364], ["Se", "1b", 0, 0, 0.5], ["Se", "2d", "1/3", "2/3", 0.8262]], "relaxed_in": "r²SCAN+rVV10", "before_relaxation": {"source": "a calculated one from the Materials Project", "space_group": "P-3m1", "cell": {"a": 4.296, "c": 10.527}, "sites": [["Pb", "1a", 0, 0, 0], ["Sn", "2d", "1/3", "2/3", 0.3362], ["Se", "1b", 0, 0, 0.5], ["Se", "2d", "1/3", "2/3", 0.8268]]}}, "values": {"formation_energy_eV_per_atom": -0.511, "energy_above_hull_meV_per_atom": 31, "cohesive_energy_eV_per_atom": 3.53, "band_gap_eV": 0.0, "states_at_fermi_level_per_eV_per_atom": 0.008, "unenhanced_sommerfeld_coefficient_mJ_per_K2_per_mol_of_atoms": 0.018, "density_g_per_cm3": 6.86, "volume_Å3_per_atom": 27.49, "magnetic_order": "none", "formation_energy_with_spin_orbit_eV_per_atom": -0.473, "band_gap_with_spin_orbit_eV": 0.26, "dimensions_of_bonding": 3, "is_polar": false, "nearest_neighbours_Å": {"Sn–Se": 2.99, "Pb–Se": 3.06}, "neighbours": {"Pb": "6 Se at 3.06 Å [PbSe₆ octahedron]", "Sn": "6 Se (3 at 2.99 and 3 at 3.00 Å) [SnSe₆ octahedron]", "Se1": "6 Sn at 3.00 Å", "Se2": "3 Sn at 2.99 Å and 3 Pb at 3.06 Å"}, "lowest_mixture_of_other_formulas": [{"formula": "SnSe", "space_group": "Pnma", "share_of_atoms": 0.667, "formation_energy_eV_per_atom": -0.478, "structure_is_from": "the Materials Project"}, {"formula": "PbSe", "space_group": "Fm-3m", "share_of_atoms": 0.333, "formation_energy_eV_per_atom": -0.669, "structure_is_from": "the Materials Project"}], "energy_above_that_mixture_meV_per_atom": 31}, "notes_on_the_results": {"notes": ["The states at the Fermi level are averaged over about 0.1 eV. The mesh of k-points doesn't resolve so few, so they and the Sommerfeld coefficient are only rough.", "Through its 6 Se, Pb shares edges with 6 Pb and 6 Sn, and corners with 6 Sn. Through its 6 Se, Sn shares edges with 3 Pb and 9 Sn, and corners with 3 Pb and 3 Sn (Sn–Se–Sn 180°).", "No moments survive from a start with parallel spins.", "Any gap is under 0.05 eV, as the valence and conduction bands touch or nearly do. They are at most 0.01 eV apart.", "Its bands, in r²SCAN+rVV10, touch or overlap only slightly, and that functional can close a real gap."], "on_the_method": {"known_error": "On compounds with a large volume per atom in our tests, it missed measured formation enthalpies by 0.06 eV per atom and volumes by 1.7% on average. Its competing phases and elements may have used any of our builds. Put on one zero, their energies agreed within 0.13 meV per atom in nine of ten, but about one magnetic run in fifty ended in another state."}}, "run_times": {"relaxation_and_ground_state": ["The learned potential PET-MAD, first guess at the structure, which DFT may not use (6 atoms): 11 s on 4 vCPUs (AMD EPYC).", "r²SCAN+rVV10 single point, 2 runs (6 atoms): 11 s (243 k-points) and 15 s (81 k-points, spin-polarised) on 4 vCPUs (Intel Xeon).", "r²SCAN+rVV10 relaxation (6 atoms, 144 k-points, 5 steps): 22 s on 4 vCPUs (Intel Xeon).", "r²SCAN+rVV10 single point with band energies, 4 runs (6 atoms, 144 k-points): from 11 s (bands at 37 k-points) to 23 s (bands at 123 k-points) on 4 vCPUs (Intel Xeon), summing to 67 s.", "r²SCAN+rVV10 single point with band energies (6 atoms, 144 k-points, bands at 451 k-points): 7 s on 16 vCPUs (AMD EPYC).", "r²SCAN+rVV10 single point with density of states (6 atoms, 144 k-points, 1,152-point k-mesh for the density of states): 15 s on 4 vCPUs (Intel Xeon).", "r²SCAN+rVV10+SOC single point with density of states (6 atoms, 144 k-points, 1,152-point k-mesh for the density of states): 11 s on 16 vCPUs (Intel Xeon).", "r²SCAN+rVV10+SOC single point with band energies, 2 runs (6 atoms, 144 k-points): 8 s (with a search for the band edges over many further k-points) and 16 s (bands at 10 k-points) on 16 vCPUs.", "Together these used 21 vCPU-minutes."]}}